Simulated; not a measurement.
{"formula": "YAgSeS", "space_group": "Cmm2", "property": "refractive index and optical absorption", "method": {"name": "r²SCAN by independent particles, moved to HSE06's gap, without excitons, local fields, phonons or spin–orbit coupling", "program": "dft", "known_error": "In our tests on 54 crystals with direct gaps over 1.2 eV, it missed the refractive index measured below the gap by 3% on average, while Abbe numbers were about a quarter too high, and absorption near the edge was often only half the measured."}, "notes": ["The onsets share the error of HSE06's gap. In our tests on 80 compounds of Cu or Ag, HSE06 missed the measured gap by 0.35 eV on average, and was usually too narrow.", "The remaining notes are on the crystal's structure and ground state.", "r²SCAN puts Cu's and Ag's filled d levels too high, so such a compound's gap is typically 0.6 to 1.1 eV too narrow, and can close."], "caution": "Some of these results are doubtful; see the notes after them.", "values": {"refractive_index_at_long_wavelengths": 2.66, "electronic_permittivity": 7.09, "refractive_index_at_589_nm": 2.93, "refractive_index_at_589_nm_by_polarisation": {"along a": 2.91, "along b": 2.96, "along c": 2.9}, "birefringence_at_long_wavelengths": 0.089, "birefringence_at_589_nm": 0.062, "abbe_number": null, "onset_of_direct_absorption_at_1_per_μm_eV": 2.49, "onset_above_band_gap_eV": 0.65, "onset_of_direct_absorption_at_10_per_μm_eV": 3.04, "direct_absorption_at_589_nm_per_μm": 0.0077, "efficiency_of_an_ideal_solar_cell_0.5_μm_thick_by_direct_absorption_percent": 8.7}, "structure": {"cell": {"a": 9.187, "b": 9.682, "c": 4.173}, "sites": [["Ag", "4c", 0.25, 0.25, 0], ["Y", "2a", 0, 0, 0.1797], ["Y", "2b", 0, 0.5, 0.7296], ["Se", "4e", 0, 0.2032, 0.6828], ["S", "4d", 0.3008, 0, 0.2236]], "relaxed_in": "r²SCAN", "starting_structure": "a calculated one from the Open Quantum Materials Database"}, "ground_state": {"method": "r²SCAN", "program": "dft", "energy_above_hull_meV_per_atom": 21, "magnetic_order": "none"}, "notes_on_the_results": {"notes": ["Every transition is moved up by 0.51 eV, which makes the least direct gap 1.84 eV, as in HSE06. That is also its band gap.", "The transition across r²SCAN's least direct gap, at Γ, is forbidden or nearly so: its Kane energy 2|p|²/m is under 0.01 eV. The first transition at that point whose mean Kane energy is 1 eV or more lies 0.64 eV higher.", "Direct absorption that is under 1 per μm, but can still matter in a thick piece, begins at the least direct gap of 1.84 eV.", "Some polarisation reaches 1 per μm at 2.46 eV, and at 2.86 eV all of them do, a spread of 0.40 eV. By axis, it is first reached at 2.67 eV along a, 2.86 eV along b and 2.46 eV along c.", "Up to 9 eV, the mean ε₂, smoothed by 0.1 eV, has peaks of 9.5 at 4.2 eV and 7.2 at 7.6 eV.", "Light of 589 nm lies above the direct gap, so the index there is the real part of a complex one, which we haven't tested and which can change fast with the wavelength. The mean index rises by 0.3069 from 656 to 486 nm, for an Abbe number of 6.3, which doesn't count, since the crystal absorbs at or near those wavelengths.", "Sunlight (AM1.5G) offers 18.7 mA/cm² above the band gap of 1.84 eV, of which a film 500 nm thick on a mirror, with no reflection at its front, absorbs 6.3. With only the radiative loss of a perfect absorber with that gap, a film's efficiency would be 8.7%."]}, "run_times": {"this_property": ["HSE06 single point with band energies (8 atoms, 105 k-points, bands at 4 k-points): 24 s on 16 vCPUs (AMD EPYC).", "r²SCAN single point with independent-particle optics (8 atoms, 90 k-points, 45-point k-mesh for the optics, 97 bands, k·p interpolation between the k-points): 44 s on 4 vCPUs (AMD EPYC).", "r²SCAN single point with independent-particle optics (8 atoms, 90 k-points, 1 k-point for the optics, 23 empty bands): 16 s on 4 vCPUs (AMD EPYC).", "Together these used 10 vCPU-minutes."]}}